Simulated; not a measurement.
{"formula": "BiSn4Te2Se", "space_group": "P2/m", "property": "electric field gradients and quadrupole couplings", "method": {"name": "r²SCAN+rVV10", "program": "dft", "known_error": "In our tests on 74 crystals, 83 quadrupole couplings of various elements lay typically 10% from the measured ones, and within 25% four times in five, though small ones can be far off."}, "notes": ["The gradients are for atoms at rest. Vzz is the tensor's principal value of largest size. A coupling is the size of eQVzz/h, for the isotope's tabulated quadrupole moment Q (Stone, IAEA, INDC(NDS)-0833, 2021, and for Bi arXiv:2503.19488). A site's number counts its element's sites in the structure's order. The gradients are calculated with harder PAW data than usual, which can change the gradients at elements other than Bi by about a tenth.", "Spin–orbit coupling is left out, which can move the gradients at and beside Bi, Sn and Te. In our tests it moved some heavy elements' by next to nothing, and Bi's in Bi₂Se₃ by over half."], "caution": "Some of these results are doubtful; see the notes after them.", "structure": {"cell": {"a": 7.596, "b": 4.381, "c": 7.654, "beta": 109.54}, "sites": [["Bi", "1a", 0, 0, 0], ["Sn", "2m", 0.2602, 0, 0.7626], ["Sn", "2n", 0.2514, 0.5, 0.2413], ["Te", "1f", 0, 0.5, 0.5], ["Te", "1g", 0.5, 0, 0.5], ["Se", "1e", 0.5, 0.5, 0]], "relaxed_in": "r²SCAN+rVV10", "starting_structure": "a calculated one from the Alexandria database"}, "values": {"sites": {"Bi": {"Vzz_1e21_V_per_m2": 8.2, "asymmetry": 0.12, "Vzz_axis": "at 48° to its shortest bond (to Sn)", "isotope": "209Bi", "quadrupole_coupling_size_MHz": 83.7, "highest_NQR_line_MHz": 13.9}, "Sn1": {"Vzz_1e21_V_per_m2": -11.8, "asymmetry": 0.02}, "Sn2": {"Vzz_1e21_V_per_m2": 11.9, "asymmetry": 0.14}, "Te1": {"Vzz_1e21_V_per_m2": 3.46, "asymmetry": 0.95}, "Te2": {"Vzz_1e21_V_per_m2": -5.19, "asymmetry": 0.7}, "Se": {"Vzz_1e21_V_per_m2": -2.4, "asymmetry": 0.5}}}, "ground_state": {"method": "r²SCAN+rVV10", "program": "dft", "energy_above_hull_meV_per_atom": 73, "magnetic_order": "none"}, "notes_on_the_results": {"notes": ["At Bi, a coarser mesh of k-points changes the gradient by 22%.", "By Löwdin's projections, Bi's p orbital along the axis of Vzz holds 1.10 electrons, and the two across it 1.12 each on average. These counts move charge from anions to cations, so they compare only between sites with like neighbours, and to about 0.03 electron. In our tests an imbalance of under 0.2 electron followed the gradient poorly.", "At Sn1, Sn2, Te1, Te2 and Se, a coarser mesh of k-points may change the gradient by up to a quarter, or by 0.04 × 10²¹ V/m² where it is small.", "Where the asymmetry is near 1, Vzz's sign and axis say little."]}, "run_times": {"this_property": ["r²SCAN+rVV10 single point with electric field gradients, 2 runs (8 atoms, 800 eV cutoff): 72 s (840 k-points) and 2.4 min (1,760 k-points) on 16 vCPUs (AMD EPYC).", "r²SCAN+rVV10 single point (8 atoms, 384 k-points): 19 s on 16 vCPUs (AMD EPYC).", "Together these used 63 vCPU-minutes."]}}